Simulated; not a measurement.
{"formula": "ZnB12O14(OH)10", "space_group": "P2_1/c", "property": "relaxed structure and ground state", "method": {"name": "PBEsol", "program": "dft", "in_general": "The crystal is relaxed with density functional theory in a plane-wave PAW code, using PBEsol, a GGA functional, with spin. DFT starts from a learned potential's guess (PET-MAD or PET-OMat) where that lies near the starting structure, and from the starting structure too where the guess goes far. A few collinear magnetic orders are tried wherever a moment survives, and the relaxation keeps the starting symmetry unless such an order lowers it. All this is at 0 K, for perfectly ordered crystals, without zero-point energy, spin–orbit coupling, a Hubbard U or long-range dispersion forces."}, "values": {"volume_Å3_per_atom": 8.88, "density_g_per_cm3": 2.34, "formation_energy_eV_per_atom": -2.021, "band_gap_eV": 5.79, "least_direct_gap_eV": 5.79, "magnetic_order": "none"}, "structure": {"cell": {"a": 11.466, "b": 8.588, "c": 8.664, "beta": 101.76}, "sites": [["Zn", "2a", 0, 0, 0], ["H", "4e", 0.1855, 0.115, 0.3469], ["H", "4e", 0.2131, 0.6385, 0.5011], ["H", "4e", 0.2461, 0.5984, 0.0517], ["H", "4e", 0.3264, 0.2238, 0.7017], ["H", "4e", 0.41, 0.0957, 0.9281], ["B", "4e", 0.0236, 0.25, 0.7547], ["B", "4e", 0.0851, 0.5159, 0.2041], ["B", "4e", 0.1484, 0.2035, 0.5564], ["B", "4e", 0.2808, 0.0433, 0.1338], ["B", "4e", 0.3358, 0.6096, 0.882], ["B", "4e", 0.4672, 0.6034, 0.7012], ["O", "4e", 0.0119, 0.0811, 0.7709], ["O", "4e", 0.0528, 0.2118, 0.1027], ["O", "4e", 0.0807, 0.673, 0.2188], ["O", "4e", 0.1322, 0.2007, 0.382], ["O", "4e", 0.1607, 0.4548, 0.1154], ["O", "4e", 0.1869, 0.5319, 0.52], ["O", "4e", 0.2674, 0.217, 0.1159], ["O", "4e", 0.2704, 0.0076, 0.2971], ["O", "4e", 0.3049, 0.6678, 0.0148], ["O", "4e", 0.3972, 0.0016, 0.1056], ["O", "4e", 0.4237, 0.1442, 0.8284], ["O", "4e", 0.4348, 0.8337, 0.3333]], "relaxed_in": "PBEsol", "starting_structure": "a measured one from the Crystallography Open Database", "before_relaxation": {"space_group": "P2_1/c", "cell": {"a": 11.562, "b": 8.581, "c": 8.677, "beta": 102.61}, "sites": [["Zn", "2a", 0, 0, 0], ["H", "4e", 0.1726, 0.133, 0.361], ["H", "4e", 0.201, 0.619, 0.493], ["H", "4e", 0.2822, 0.594, 0.0649], ["H", "4e", 0.3103, 0.233, 0.683], ["H", "4e", 0.4172, 0.1012, 0.911], ["B", "4e", 0.0218, 0.2497, 0.7535], ["B", "4e", 0.0848, 0.5156, 0.2047], ["B", "4e", 0.147, 0.2046, 0.5599], ["B", "4e", 0.2821, 0.0395, 0.1416], ["B", "4e", 0.3512, 0.5973, 0.8976], ["B", "4e", 0.4724, 0.596, 0.7087], ["O", "4e", 0.0118, 0.0806, 0.7706], ["O", "4e", 0.0515, 0.2113, 0.1034], ["O", "4e", 0.0814, 0.6727, 0.2213], ["O", "4e", 0.1302, 0.2005, 0.3848], ["O", "4e", 0.1601, 0.4531, 0.1195], ["O", "4e", 0.1858, 0.5353, 0.5293], ["O", "4e", 0.2643, 0.2136, 0.1195], ["O", "4e", 0.2756, 0.0048, 0.3054], ["O", "4e", 0.3314, 0.6498, 0.037], ["O", "4e", 0.3965, 0.0004, 0.111], ["O", "4e", 0.4225, 0.1394, 0.8262], ["O", "4e", 0.4498, 0.8497, 0.3487]]}}, "measured": ["The calculation began from the structure of COD 1562654 (Yang et al., Journal of Solid State Chemistry, 2013, doi:10.1016/j.jssc.2013.02.017)."], "notes_on_the_results": {"notes": ["Relaxed ZnB₁₂O₁₄(OH)₁₀: space group P2_1/c, 94 atoms in the primitive cell, 8.88 Å³ per atom, 2.34 g/cm³", "Neighbours: Zn has 6 O (2 at 2.06 and 4 at 2.13 Å) [ZnO₆ octahedron, angles 82 to 98°]. H1 has 1 O at 1.04 Å, and faces 1 O at 1.47 Å (O–H···O 174°). H2 and H5 have 1 O at 0.99 to 1.00 Å, and face 1 O at 1.77 to 1.96 Å (O–H···O 163 to 175°). H3 and H4 have 1 O at 1.00 to 1.03 Å, and face 1 O at 1.55 to 1.73 Å (O–H···O 171 to 175°). B1, B3 and B4 have 4 O at 1.43 to 1.54 Å. B2, B5 and B6 have 3 O at 1.36 to 1.39 Å. O1 and O2 have 2 B at 1.39 to 1.47 Å (118 to 119° apart) and 1 Zn at 2.06 to 2.13 Å. O3, O5, O8, O10 and O12 have 2 B at 1.36 to 1.48 Å (119 to 122° apart). O4 and O7 have 1 H at 1.03 to 1.04 Å and 2 B at 1.48 to 1.54 Å (B–O–B 123 to 130°). O6 has 1 H at 0.99 Å, 1 B at 1.45 Å and 1 Zn at 2.13 Å (B–O–Zn 126°). O9 and O11 have 1 H at 1.00 Å and 1 B at 1.37 Å.", "The strongest bonds, judged by their lengths, form layers, and the shortest contact between those is H–O at 1.55 Å. Between atoms other than H it is O–O at 2.58 Å.", "DFT ends in this structure both from the starting structure and from a learned potential's guess.", "Formation energy: −2.021 eV per atom, from hcp Zn (space group P6_3/mmc), H₂ molecules, α-rhombohedral B (space group R-3m) and O₂ molecules.", "Magnetism: no moments survive from a start with parallel spins.", "Band gap (PBEsol): 5.79 eV, direct, at Γ. The valence bands are as high at the zone-boundary point k = (0.5, 0, 0), to within 0.01 eV. Here k is in the reciprocal axes of the conventional cell."]}, "run_times": {"this_calculation": ["The learned potential PET-MAD, first guess at the structure, which DFT may not use (94 atoms): 59 s on 4 vCPUs (AMD EPYC).", "PBEsol single point, 2 runs (94 atoms, 12 k-points, spin-polarised): 14 to 24 s each on 16 vCPUs.", "PBEsol relaxation, 4 runs (94 atoms): from 15 s (12 k-points, 9 steps) to 43 s (54 k-points, 2 steps) on 16 vCPUs, summing to 1.8 min.", "PBEsol single point with band energies, 2 runs (94 atoms, 12 k-points): 23 s (bands at 10 k-points) and 31 s (bands at 50 k-points) on 16 vCPUs (AMD EPYC).", "Together these used 58 vCPU-minutes."]}}